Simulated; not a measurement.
{"formula": "Al2V2O7", "space_group": "C2/c", "property": "band gap and magnetic moments under pressure", "method": {"name": "r²SCAN+U (U = 1 eV on V), from cells of slightly less and more volume with the shape and atoms relaxed, at 0 K", "program": "dft", "known_error": "In our tests of r²SCAN on nine mostly stiff crystals without moments, the gap's dE/d ln V was on average 1.0 eV from the measured one and its dE/dP 7 meV per GPa, though a soft crystal's error per GPa can be many times that, and those tests say nothing of a magnet's slopes."}, "notes": ["The remaining notes are on the crystal's structure and ground state.", "r²SCAN+U can choose the wrong magnetic order, or give one to a crystal that really has none.", "A U can give moments to a compound with one d electron that really has none, as it does the metal SrVO₃, and VO₂, whose ions really pair."], "caution": "Some of these results are doubtful; see the notes after them.", "structure": {"cell": {"a": 6.485, "b": 8.013, "c": 10.089, "beta": 106.77}, "sites": [["Al", "8f", 0.0521, 0.1713, 0.4861], ["V", "8f", 0.2353, 0.4753, 0.1984], ["O", "4e", 0, 0.5093, 0.25], ["O", "8f", 0.0496, 0.0282, 0.6267], ["O", "8f", 0.1686, 0.2943, 0.1059], ["O", "8f", 0.2243, 0.3368, 0.5905]], "relaxed_in": "r²SCAN+U (U = 1 eV on V)", "starting_structure": "a calculated one from the Alexandria database"}, "values": {"gap_slope_with_pressure_meV_per_GPa": null, "gap_slope_with_log_volume_eV": null, "least_direct_gap_slope_with_log_volume_eV": null, "log_moment_slope_with_log_volume": 0.06, "hydrostatic_bulk_modulus_GPa": 128}, "ground_state": {"method": "r²SCAN+U", "program": "dft", "energy_above_hull_meV_per_atom": 84, "band_gap_eV": 0.95, "magnetic_order": "ferromagnetic", "kind_of_order_is_decided_in_this_method": false}, "notes_on_the_results": {"notes": ["With 2% less and more volume (steps of 0.02 in ln V), and the shape and atoms relaxed, in the same magnetic order, the pressure changes by +2.81 and −2.31 GPa, which is a bulk modulus of 128 GPa. Each 1% of volume changes a by 0.67%, b by 0.14% and c by 0.30%, and the angles too.", "The r²SCAN+U gap changes by −47 meV when squeezed and by +25 meV when stretched. Those make no single slope. The squeezed side alone gives a dE/d ln V of 2.35 eV and the stretched side 1.27, and neither counts as a result.", "The least direct gap changes by −34 meV when squeezed and by +26 meV when stretched. Those make no single slope. The squeezed side alone gives a dE/d ln V of 1.71 eV and the stretched side 1.29, and neither counts as a result.", "The integral of the spin density's size, which is 0.23 μB per atom, changes by −0.07% when squeezed and by +0.17% when stretched, so d ln m/d ln V is 0.06. The net moment doesn't change.", "The remaining notes are on the crystal's structure and ground state.", "The magnetic order is undecided, since the lowest states are too close to rank with confidence.", "The gap depends on the order: in r²SCAN+U and on the same k-points, another state, with opposed spins and no net moment, has a gap that is 0.19 eV wider."]}, "run_times": {"this_property": ["r²SCAN+U relaxation in a fixed cell, 9 runs (22 atoms, 144 k-points, spin-polarised): from 19 s (2 steps) to 68 s (7 steps) on 16 vCPUs (AMD EPYC), summing to 5.9 min.", "r²SCAN+U single point with band energies, 3 runs (22 atoms, 144 k-points, bands at 63 k-points, spin-polarised): 22 to 24 s each on 16 vCPUs (AMD EPYC), summing to 69 s.", "Together these used 1.9 vCPU-hours."]}}